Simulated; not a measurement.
{"formula": "CoVO4", "space_group": "Cmcm", "property": "refractive index and optical absorption", "method": {"name": "r²SCAN+U by independent particles, moved to HSE06's gap, without excitons, local fields, phonons or spin–orbit coupling", "program": "dft"}, "notes": ["The onsets share the error of HSE06's gap. In our tests on eight compounds of Cr, Fe, Co or Ni without moments, HSE06's gap was always wider than the measured one, by 0.5 to 2.3 eV, about as much as it lay above plain r²SCAN's.", "The remaining notes are on the crystal's structure and ground state.", "In a compound of low-spin Fe, Co or Ni without moments, the gap in r²SCAN+U can be too wide as well as too narrow."], "caution": "Some of these results are doubtful; see the notes after them.", "structure": {"cell": {"a": 5.451, "b": 8.128, "c": 5.763}, "sites": [["Co", "4a", 0, 0, 0], ["V", "4c", 0, 0.3536, 0.25], ["O", "8f", 0, 0.2306, 0.0228], ["O", "8g", 0.2308, 0.9828, 0.25]], "relaxed_in": "r²SCAN+U (U = 2.3 eV on Co and 1 eV on V)", "starting_structure": "a calculated one from the Materials Project"}, "values": {"refractive_index_at_long_wavelengths": 2.34, "electronic_permittivity": 5.46, "refractive_index_at_589_nm": 2.44, "refractive_index_at_589_nm_by_polarisation": {"along a": 2.37, "along b": 2.49, "along c": 2.46}, "birefringence_at_long_wavelengths": 0.116, "birefringence_at_589_nm": 0.116, "abbe_number": 17, "onset_of_direct_absorption_at_1_per_μm_eV": 3.7, "onset_above_band_gap_eV": 0.59, "onset_of_direct_absorption_at_10_per_μm_eV": 4.04, "direct_absorption_at_589_nm_per_μm": 0, "efficiency_of_an_ideal_solar_cell_0.5_μm_thick_by_direct_absorption_percent": 0.9}, "ground_state": {"method": "r²SCAN+U", "program": "dft", "energy_above_hull_meV_per_atom": 38, "magnetic_order": "none"}, "notes_on_the_results": {"notes": ["The shift to HSE06's gap, of 1.24 eV, is probably set by d or f levels. It would then be false for the other transitions, and this spectrum far from the real one.", "Every transition is moved up by 1.24 eV, which makes the least direct gap 3.27 eV, as in HSE06. The band gap in HSE06 is 3.11 eV, and without phonons nothing is absorbed between the two.", "The transition across r²SCAN+U's least direct gap, at Γ, is forbidden or nearly so: its Kane energy 2|p|²/m is under 0.01 eV. The first transition at that point whose mean Kane energy is 1 eV or more lies 2.61 eV higher.", "Direct absorption that is under 1 per μm, but can still matter in a thick piece, begins at the least direct gap of 3.27 eV.", "Some polarisation reaches 1 per μm at 3.49 eV, and at 3.90 eV all of them do, a spread of 0.41 eV. By axis, it is first reached at 3.49 eV along a, 3.75 eV along b and 3.90 eV along c.", "Up to 10 eV, the mean ε₂, smoothed by 0.1 eV, has peaks of 9.4 at 6.1 eV and 8.8 at 6.7 eV.", "Sunlight (AM1.5G) offers 1.3 mA/cm² above the band gap of 3.11 eV, of which a film 500 nm thick on a mirror, with no reflection at its front, absorbs 0.3 by direct transitions. With only the radiative loss of a perfect absorber with that gap, a film's efficiency would be 0.9%.", "If this gap lies between the filled and the empty d levels of Co, HSE06 may overstate it, since in pyrite it sets such levels over 1 eV farther apart than GW does (Zhang and Jiang, 2021, Front. Chem. 9, 747972). The onsets would then be too high, and the index too low.", "The remaining notes are on the crystal's structure and ground state.", "Only estimates put some other structures of this formula higher, so one may still be lower. They rest partly on a stored DFT result in the DFT code's r²SCAN+U+rVV10, shifted by a fit to the scale of the DFT code's r²SCAN+U, and partly on a structure that a learned potential relaxed, and DFT didn't."], "on_the_method": {"known_error": "In our test on pyrite, in which so large a shift was set by d levels, this method put the edge of absorption over 1 eV too high."}}, "run_times": {"this_property": ["HSE06 single point with band energies (12 atoms, 84 k-points, bands at 6 k-points): 14 s on 16 vCPUs (AMD EPYC).", "r²SCAN+U single point with independent-particle optics (12 atoms, 320 k-points, 80-point k-mesh for the optics, 105 bands, k·p interpolation between the k-points): 55 s on 4 vCPUs (AMD EPYC).", "r²SCAN+U single point with independent-particle optics (12 atoms, 320 k-points, 1 k-point for the optics, 37 empty bands): 31 s on 4 vCPUs (AMD EPYC).", "Together these used 9.5 vCPU-minutes."]}}